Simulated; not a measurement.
{"series": "Capture at the levels of S_Si–Sn_Si in silicon", "what_changes": "the charge", "about": "These values are gathered from the members' own records, and the series may have further members that aren't given here. A pair of members is compared in the methods that have both. The methods disagree on it if two put it in opposite orders, each by more than any stated margin, and it's otherwise too close to tell if one is within that margin. Signs are counted likewise. A percentage is null where the mean size is within the margin. Agreement between methods doesn't show that they're right.", "quantities": [{"quantity": "the level above the valence band, in eV", "methods_and_checks": ["DFT, in supercells of 120 to 224 sites, with the screened hybrid HSE06, r²SCAN with 1/ε∞ of exact exchange (DD-r²SCAN), the middle-range hybrid HISS and plain r²SCAN. Each has its own band edges and its own curves, along the line between the two charges' minima. A small v is a vacancy. HSE06's levels passed their lab check, missing 55 measured ones, mostly in Si, Ge and GaN, by 0.13 eV on average (10% of the gap), while HISS's and r²SCAN's failed it. HSE06's differences within a host missed by 0.14 eV, nearly their own mean size, its only three in oxides were about 0.4 eV too shallow, and no gate oxide or silicon nitride was checked."], "members": [{"member": "(+2/+1)", "note": "Its own record has further notes.", "HSE06": 0.61, "DD-r²SCAN": 0.54, "HISS": 0.87, "r²SCAN": 0.29}, {"member": "(+1/0)", "HSE06": 0.96, "DD-r²SCAN": 0.92, "HISS": 1.24, "r²SCAN": 0.63}], "agreement": {"margin": 0.03, "all methods": {"on_each_member's_sign": {"agree": 2, "disagree": 0}, "on_each_pair's_order": {"agree": 1, "disagree": 0}}, "DD-r²SCAN against HSE06": {"on_each_member's_sign": {"agree": 2, "disagree": 0}, "on_each_pair's_order": {"agree": 1, "disagree": 0}, "mean_difference": -0.055, "mean_absolute_difference_as_percent_of_the_mean_size": 7.0, "mean_absolute_difference_in_changes_between_members_as_percent_of_their_mean_size": 8.6}, "HISS against HSE06": {"on_each_member's_sign": {"agree": 2, "disagree": 0}, "on_each_pair's_order": {"agree": 1, "disagree": 0}, "mean_difference": 0.27, "mean_absolute_difference_as_percent_of_the_mean_size": 34.4, "mean_absolute_difference_in_changes_between_members_as_percent_of_their_mean_size": 5.7}, "r²SCAN against HSE06": {"on_each_member's_sign": {"agree": 2, "disagree": 0}, "on_each_pair's_order": {"agree": 1, "disagree": 0}, "mean_difference": -0.325, "mean_absolute_difference_as_percent_of_the_mean_size": 41.4, "mean_absolute_difference_in_changes_between_members_as_percent_of_their_mean_size": 2.9}}}, {"quantity": "the mean of the two charges' relaxation energies, in eV", "methods_and_checks": ["DFT, in supercells of 120 to 224 sites, with the screened hybrid HSE06, r²SCAN with 1/ε∞ of exact exchange (DD-r²SCAN), the middle-range hybrid HISS and plain r²SCAN. Each has its own band edges and its own curves, along the line between the two charges' minima. A small v is a vacancy. These missed their lab check: 20 in HSE06, mostly in GaN, were too large by 0.17 eV on average (53% of their mean), as an offset and not a factor, though changes within a host were good to 28%."], "members": [{"member": "(+2/+1)", "note": "Its own record has further notes.", "HSE06": 0.03, "DD-r²SCAN": 0.04, "HISS": 0.03, "r²SCAN": 0.03}, {"member": "(+1/0)", "HSE06": 0.02, "DD-r²SCAN": 0.02, "HISS": 0.02, "r²SCAN": 0.01}], "agreement": {"margin": 0.03, "all methods": {"on_each_member's_sign": {"agree": 0, "disagree": 0, "too_close_to_tell": 2}, "on_each_pair's_order": {"agree": 0, "disagree": 0, "too_close_to_tell": 1}}, "DD-r²SCAN against HSE06": {"on_each_member's_sign": {"agree": 0, "disagree": 0, "too_close_to_tell": 2}, "on_each_pair's_order": {"agree": 0, "disagree": 0, "too_close_to_tell": 1}, "mean_difference": 0.005, "mean_absolute_difference_as_percent_of_the_mean_size": null, "mean_absolute_difference_in_changes_between_members_as_percent_of_their_mean_size": null}, "HISS against HSE06": {"on_each_member's_sign": {"agree": 0, "disagree": 0, "too_close_to_tell": 2}, "on_each_pair's_order": {"agree": 0, "disagree": 0, "too_close_to_tell": 1}, "mean_difference": 0.0, "mean_absolute_difference_as_percent_of_the_mean_size": null, "mean_absolute_difference_in_changes_between_members_as_percent_of_their_mean_size": null}, "r²SCAN against HSE06": {"on_each_member's_sign": {"agree": 0, "disagree": 0, "too_close_to_tell": 2}, "on_each_pair's_order": {"agree": 0, "disagree": 0, "too_close_to_tell": 1}, "mean_difference": -0.005, "mean_absolute_difference_as_percent_of_the_mean_size": null, "mean_absolute_difference_in_changes_between_members_as_percent_of_their_mean_size": null}}}]}